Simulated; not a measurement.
{"formula": "Gd3Ga5O12", "space_group": "Ia-3d", "property": "the elastic constants, and the bulk, shear and Young's moduli", "method": {"name": "small strains, starting from the crystal as relaxed in rev-vdW-DF2", "program": "VASP 6.6.1", "run_in": "rev-vdW-DF2", "as_run": ["VASP strained the relaxed crystal, in rev-vdW-DF2."], "in_general": "The cell is strained slightly along each independent direction, its atoms are relaxed, and the elastic constants are read from the stresses, in the ground state's own method and magnetic order. The moduli are Hill's means for a dense polycrystal at 0 K. They say how a perfect crystal gives at first, and nothing of when it yields or breaks. Our DFT code, VASP or ABINIT gives the forces and stresses, and our own scripts fit the constants to them. Outside our DFT code they also relax the atoms, and they correct VASP's stress for its cutoff."}, "notes": ["VASP strained the relaxed crystal, in rev-vdW-DF2."], "structure": {"cell": {"a": 12.439}, "sites": [["Gd", "24c", 0.125, 0, 0.25], ["Ga", "16a", 0, 0, 0], ["Ga", "24d", 0.375, 0, 0.25], ["O", "96h", 0.028, 0.0551, 0.6496]], "relaxed_in": "rev-vdW-DF2", "starting_structure": "a measured one from the Crystallography Open Database"}, "values": {"bulk_modulus_in_GPa": 160, "shear_modulus_in_GPa": 79, "Young's_modulus_in_GPa": 204}, "notes_on_the_results": {"notes": ["Elastic constants in GPa (atoms relaxed under strains of about 1%, averaged over magnetic domains): C₁₁ = 260, C₁₂ = 110, C₄₄ = 82.0.", "A polycrystal, by Hill's mean: bulk modulus 160 GPa, shear modulus 79.2 GPa, Young's modulus 204 GPa, Poisson's ratio 0.29."]}, "run_times": {"this_calculation": ["The learned potential PET-OMat, finite-difference Hessian to precondition DFT's relaxation, 5 runs (80 atoms): 21 to 36 s each on 4 vCPUs (Intel Xeon), summing to 2.6 min.", "VASP, rev-vdW-DF2 relaxation in a fixed cell for the elastic constants, 5 runs (80 atoms, 3×3×3 k-mesh, spin-polarised): from 80 min (2 steps) to 2.3 h (3 steps) on 32 vCPUs, summing to 9.5 h.", "Together these used 305 vCPU-hours."]}}